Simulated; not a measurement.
{"formula": "AgP2", "space_group": "P2_1/c", "property": "surface energy and band edges", "of": {"face": "(1 0 0)", "termination": "Ag, with P at 0.76 Å beneath it as cut"}, "method": {"name": "r²SCAN on a slab, with HSE06 for the band edges that are marked so", "program": "dft", "known_error": "In our tests on ten faces, ionisation energies were on average 0.4 eV off in HSE06 and 0.8 in r²SCAN, and up to 1.1 and 1.7 too low (MgO), and seven faces' affinities 0.3 and 0.4 eV off on average, and up to 0.9 and 1.2; the surface energy is untested."}, "notes": ["The cut breaks 10.0 Ag–P (2.65 Å) and 5.0 Ag–Ag (2.81 Å) bonds per nm², for the two new faces together.", "The slab is bare and stoichiometric. A learned potential (PET-OMat) chose its cut and starting positions, from which r²SCAN relaxed it, with its middle held. A reconstruction may have been missed."], "values": {"surface_energy_J_per_m2": 0.38, "ionisation_energy_eV": 3.85, "electron_affinity_eV": 3.03, "ionisation_energy_hse06_eV": 4.03, "electron_affinity_hse06_eV": 2.81, "gap_at_face_eV": 0.81, "tensile_surface_stress_averaged_over_directions_N_per_m": -0.8, "outer_atoms_move_out_from_slab_middle_A": {"Ag": -0.3}}, "structure": {"cell": {"a": 6.212, "b": 5.083, "c": 7.842, "beta": 113.36}, "sites": [["Ag", "4e", 0.142, 0.0494, 0.4016], ["P", "4e", 0.276, 0.7298, 0.6998], ["P", "4e", 0.4114, 0.0942, 0.0843]], "relaxed_in": "r²SCAN", "starting_structure": "a measured one from the Crystallography Open Database", "slab": {"atoms": 36, "thickness_A": 17.1, "surface_cell": {"a": 5.08, "b": 7.84, "gamma": 90.0}}}, "ground_state": {"method": "r²SCAN", "program": "dft", "energy_above_hull_meV_per_atom": 0, "magnetic_order": "none"}, "notes_on_the_results": {"notes": ["The remaining notes are on the crystal's structure and ground state.", "At its size, the gap in r²SCAN is typically 20 to 40% too narrow, by our tests, and can be under half the real one."]}, "run_times": {"this_property": ["The learned potential PET-OMat, first guess at the structure, which DFT may not use (12 atoms): 8 s on 4 vCPUs (Intel Xeon).", "The learned potential PET-OMat, screening and relaxations of candidate slabs, 3 runs (at most 128 atoms): from 36 s (1 face) to 3.4 min (12 faces) on 16 vCPUs, summing to 5.2 min.", "r²SCAN relaxation in a fixed cell, 10 runs (cell with vacuum): from 14 s (24 atoms, 15 k-points, 5 steps) to 96 s (36 atoms, 40 k-points, 7 steps) on 16 vCPUs (AMD EPYC), summing to 6.6 min.", "r²SCAN single point, 12 runs: from 8 s (24 atoms, 12 k-points, cell with vacuum) to 91 s (36 atoms, 77 k-points, cell with vacuum) on 16 vCPUs (AMD EPYC), summing to 6.2 min.", "r²SCAN single point, 3 runs: from 16 s (12 atoms, 144 k-points) to 36 s (24 atoms, 12 k-points, cell with vacuum) on 4 vCPUs (AMD EPYC), summing to 69 s.", "r²SCAN single point with band energies, 2 runs (cell with vacuum): 49 s (36 atoms, 24 k-points, bands at 22 k-points) and 84 s (72 atoms, 16 k-points, bands at 20 k-points) on 16 vCPUs (AMD EPYC).", "r²SCAN single point with band energies, 2 runs (12 atoms, bands at 1 k-point): 9 s (72 k-points) and 9 s (90 k-points) on 4 vCPUs (AMD EPYC).", "HSE06 single point with band energies (12 atoms, 72 k-points, bands at 4 k-points): 40 s on 16 vCPUs (AMD EPYC).", "HSE06 single point, 4 runs (cell with vacuum): from 4.5 min (24 atoms, 12 k-points) to 17 min (48 atoms, 4 k-points) on 16 vCPUs (AMD EPYC), summing to 42 min.", "Together these used 17 vCPU-hours.", "These runs were for 4 cuts of its faces together."]}}